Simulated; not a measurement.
{"formula": "Ba2CoGe2O7", "space_group": "P-42_1m", "property": "orbital make-up of the electronic states", "method": {"name": "r²SCAN+U (U = 2.3 eV on Co), with Löwdin's projections of the states", "program": "our DFT code", "known_error": "In our tests on eleven compounds of Cr to Ni, VASP's U, which acts on other orbitals than our DFT code's, gave the d states 1 to 9 points more of the valence edge, in one made the lowest empty state another band's, and moved the d states' centre up by up to 0.4 eV and the anion's p down by up to 0.6 in the five where those were compared, while another choice of orbitals often changes a share by 10 to 60% of itself."}, "notes": ["Our DFT code projects the states on free atoms' orbitals, made orthogonal by Löwdin's method, and our own script averages over energy, so counts and shares are approximate.", "A shell's centre is the mean energy of the middle 80% of its filled states, over all its element's atoms, and its marks are the means around their 10% and 90% points. Its count includes its share of the bonds, so a formally empty shell has one too.", "What a shell has below the lowest energy that is counted, as in the 2s bands of N, O and F, is left out, so its count can be short.", "Energies are from the valence-band top, and states are counted down to −12 eV, or −17 for Ba 5p and Ge 4s. A shell may have gaps between its marks, so its centre is a mean and needn't be a level. Weight in a distant band can pull a mark far out, and the centre too.", "The U lowers the filled states of the shell that it acts on and raises the empty ones, so these figures depend on its size.", "The shares of the highest filled and the lowest empty state are means over any states that are degenerate with them. Those within 0.3 eV can differ, since a flatter band nearby can outweigh that state.", "The empty d shell of Ba is projected on for the shares, and not for the counts.", "The d shell of Ba is wide enough to take in part of the neighbours' states, so its weight in the filled states can be too high.", "These states are calculated without spin–orbit coupling, which would split Ba 5p.", "The remaining notes are on the crystal's structure and ground state.", "In our tests on oxides, the gap in r²SCAN with a U missed measured ones by 0.5 eV on average, and was about as often too wide as too narrow.", "r²SCAN+U can choose the wrong magnetic order, or give one to a crystal that really has none."], "caution": "Some of these results are doubtful; see the notes after them.", "values": {"filled_shells": {"Ba 5p": {"electrons_per_atom": 5.9, "centre_eV": -11.24, "lower_mark_eV": -11.4, "upper_mark_eV": -10.4}, "Co 3d": {"electrons_per_atom": 7.2, "centre_eV": -2.5, "lower_mark_eV": -5.1, "upper_mark_eV": -0.3}, "Ge 4s": {"electrons_per_atom": 0.5, "centre_eV": -7.64, "lower_mark_eV": -8.6, "upper_mark_eV": -5.8}, "Ge 4p": {"electrons_per_atom": 1.0, "centre_eV": -4.66, "lower_mark_eV": -6.4, "upper_mark_eV": -2.8}, "O 2p": {"electrons_per_atom": 5.2, "centre_eV": -3.03, "lower_mark_eV": -6.0, "upper_mark_eV": -1.4}}, "shares_within_0.3_eV_of_the_valence_band_top_percent": {"Co 3d": 70, "O 2p": 27, "Ba 5d": 1, "Ge 4p": 1, "the rest": 1}, "shares_within_0.3_eV_of_the_conduction_band_bottom_percent": {"O 2p": 11, "Ge 4s": 10, "Ba 5d": 2, "Co 3d": 1, "Ge 4p": 1, "the rest": 75}, "shares_of_the_highest_filled_state_percent": {"Co 3d": 68, "O 2p": 29, "Ba 5d": 1, "the rest": 1}, "shares_of_the_lowest_empty_state_percent": {"Ge 4s": 10, "O 2p": 8, "Ba 5d": 2, "Co 3d": 1, "the rest": 79}}, "structure": {"cell": {"a": 8.398, "c": 5.564}, "sites": [["Ba", "4e", 0.1653, 0.6653, 0.4923], ["Co", "2a", 0, 0, 0], ["Ge", "4e", 0.3592, 0.8592, 0.0397], ["O", "2c", 0, 0.5, 0.8411], ["O", "4e", 0.3616, 0.8616, 0.7297], ["O", "8f", 0.0795, 0.1843, 0.8123]], "relaxed_in": "r²SCAN+U (U = 2.3 eV on Co)", "starting_structure": "a measured one from the Crystallography Open Database"}, "ground_state": {"method": "r²SCAN+U", "program": "our DFT code", "energy_above_hull_meV_per_atom": 0, "magnetic_order": "antiferromagnetic"}, "notes_on_the_results": {"notes": ["The highest energy at which Ba 5p holds most of the states is −11.00 eV, and the next band begins 2.30 eV above that.", "The rest of the states lies in shells that aren't named, such as most elements' outer s, or in no orbital, as between the atoms. At the conduction-band bottom it is so large that the named shells are a poor description. Most metals' empty p shells aren't projected on, so their neighbours' counts and shares take in part of that weight.", "The remaining notes are on the crystal's structure and ground state.", "The electrons with a U may settle in several states, and this is the lowest that a search found in this cell."]}, "run_times": {"this_property": ["Our DFT code, r²SCAN+U single point with density of states, 2 runs (24 atoms, 45 k-points, 490-point k-mesh for the density of states, spin-polarised): 2.0 min each on 16 vCPUs (AMD EPYC).", "Of these, the runs added for the analysis of the shells (methods run: r²SCAN+U) used 33 vCPU-minutes.", "Of these, the runs added for the analysis of the band edges (methods run: r²SCAN+U) used 33 vCPU-minutes.", "A calculation may also rest on runs that weren't added for it."]}}